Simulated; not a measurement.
{"formula": "Mg4Zn", "space_group": "I4/m", "property": "orbital make-up of the electronic states", "method": {"name": "r²SCAN, with Löwdin's projections of the states", "program": "our DFT code", "known_error": "In our tests on 61 crystals, our DFT code and VASP agreed within 0.05 eV on a centre and 1 point on a share nine times in ten, but another choice of orbitals often changes a share by 10 to 60% of itself, and typically moves a centre by 0.1 eV, or by 0.3 for an early metal's d and 0.7 for a metal's p."}, "notes": ["Our DFT code projects the states on free atoms' orbitals, made orthogonal by Löwdin's method, and our own script averages over energy, so counts and shares are approximate.", "A shell's centre is the mean energy of the middle 80% of its filled states, over all its element's atoms, and its marks are the means around their 10% and 90% points. Its count includes its share of the bonds, so a formally empty shell has one too.", "In our tests against measurement (in arXiv:1505.05245 and arXiv:2007.11150), r²SCAN put the d states of Zn and Cd 1.6 to 3.2 eV too high.", "Energies are from the Fermi level, and states are counted down to −17 eV. A shell may have gaps between its marks, so its centre is a mean and needn't be a level. Weight in a distant band can pull a mark far out, and the centre too.", "Densities of states are of both spins, and are converged to about 5%, except beside narrow peaks and in dips. Those at the Fermi level are averaged over about 0.1 eV, so beside a steep edge they take in its tail."], "caution": "Some of these results are doubtful; see the notes after them.", "values": {"filled_shells": {"Zn 3d": {"electrons_per_atom": 10.0, "centre_eV": -7.45, "lower_mark_eV": -7.5, "upper_mark_eV": -7.4}}, "states_at_the_fermi_level_per_eV_per_atom": 0.36, "mean_states_per_eV_per_atom_in_ranges_from_the_fermi_level": {"−1.5 to 0 eV": 0.35, "−0.3 to 0 eV": 0.34, "0 to 0.3 eV": 0.37, "0 to 1.5 eV": 0.39}, "shares_at_the_fermi_level_percent": {"the rest": 100}, "states_at_the_fermi_level_per_eV_per_atom_of_its_element": {"Zn 3d": 0.006}}, "structure": {"cell": {"a": 7.086, "c": 4.081}, "sites": [["Mg", "8h", 0.2088, 0.4032, 0], ["Zn", "2a", 0, 0, 0]], "relaxed_in": "r²SCAN", "starting_structure": "a calculated one from the Alexandria database"}, "ground_state": {"method": "r²SCAN", "program": "our DFT code", "energy_above_hull_meV_per_atom": 64, "magnetic_order": "none"}, "notes_on_the_results": {"notes": ["Within 1.5 eV of the Fermi level the density of states, per eV and atom and averaged over about 0.1 eV, is highest (0.43) at +1.00 eV. Within 1.5 eV of the Fermi level it is lowest (0.32) at the lower end of that range.", "The rest of the states lies in shells that aren't named, such as most elements' outer s, or in no orbital, as between the atoms. At the Fermi level it is so large that the named shells are a poor description. Most metals' empty p shells aren't projected on, so their neighbours' counts and shares take in part of that weight.", "The remaining notes are on the crystal's structure and ground state.", "Another structure of this formula, one from Alexandria in space group I4/m too, with much the same sites, lies 23 meV per atom below the crystal."]}, "run_times": {"this_property": ["Our DFT code, r²SCAN single point with density of states (5 atoms, 10×10×10 k-mesh, 19×19×19 k-mesh for the density of states): 18 s on 16 vCPUs (Intel Xeon)."]}}